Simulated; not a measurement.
{"formula": "Sc2HfRu2", "space_group": "Cmmm", "property": "electric field gradients and quadrupole couplings", "method": {"name": "r²SCAN", "program": "dft", "known_error": "In our tests on 74 crystals, 83 quadrupole couplings of various elements lay typically 10% from the measured ones, and within 25% four times in five, though small ones can be far off."}, "notes": ["The gradients are for atoms at rest. Vzz is the tensor's principal value of largest size. A coupling is the size of eQVzz/h, for the isotope's tabulated quadrupole moment Q (Stone, IAEA, INDC(NDS)-0833, 2021).", "Spin–orbit coupling is left out, which can move the gradients at and beside Hf. In our tests it moved some heavy elements' by next to nothing, and Bi's in Bi₂Se₃ by over half."], "caution": "Some of these results are doubtful; see the notes after them.", "values": {"sites": {"Sc": {"Vzz_1e21_V_per_m2": 1.37, "asymmetry": 0.42, "Vzz_axis": "along b", "isotope": "45Sc", "quadrupole_coupling_size_MHz": 7.26, "highest_NQR_line_MHz": 1.53}, "Hf": {"Vzz_1e21_V_per_m2": -5.77, "asymmetry": 0.11, "isotope": "177Hf", "quadrupole_coupling_size_MHz": 470, "highest_NQR_line_MHz": 101}, "Ru": {"Vzz_1e21_V_per_m2": 4.37, "asymmetry": 0.34, "isotope": "101Ru", "quadrupole_coupling_size_MHz": 48.6, "highest_NQR_line_MHz": 14.3}}}, "structure": {"cell": {"a": 3.196, "b": 19.278, "c": 3.172}, "sites": [["Sc", "4i", 0, 0.166, 0], ["Hf", "2a", 0, 0, 0], ["Ru", "4j", 0, 0.415, 0.5]], "relaxed_in": "r²SCAN", "starting_structure": "a calculated one from the Alexandria database"}, "ground_state": {"method": "r²SCAN", "program": "dft", "energy_above_hull_meV_per_atom": 77, "magnetic_order": "none"}, "notes_on_the_results": {"notes": ["At Hf and Ru, a coarser mesh of k-points may change the gradient by up to a quarter, or by 0.04 × 10²¹ V/m² where it is small."]}, "run_times": {"this_property": ["r²SCAN single point with electric field gradients (5 atoms, 3,888 k-points): 18 s on 16 vCPUs (Intel Xeon).", "r²SCAN single point with electric field gradients (5 atoms, 1,920 k-points): 38 s on 4 vCPUs (Intel Xeon).", "Together these used 7.3 vCPU-minutes."]}}